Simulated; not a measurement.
{"formula": "Fe8As", "space_group": "I4/mmm", "property": "magnetocrystalline anisotropy and orbital moments", "method": {"name": "r²SCAN with spin–orbit coupling, in the projected form, by second variation, summed by tetrahedra, without the spins' canting", "program": "dft", "known_error": "On 20 ferromagnetic metals in our tests, given their measured structures and orders, it had the measured easy direction for 16 and the anisotropy constant within a factor of two for 10, but another order can reverse its sign. r²SCAN has no unique form for spins that can tilt. On 60 random magnets with small cells, in the DFT code but with smearing, older PAW data and coarser k-meshes, the spin–orbit part in its multicollinear form, which we trust less, differed from the projected form's by a median of 21%, and had the other sign for 6."}, "notes": ["The anisotropy is for 0 K, and includes the dipolar energy. We haven't tested the orbital moments against measurements.", "An element's sites are numbered as they come in the structure.", "The remaining notes are on the crystal's structure and ground state.", "r²SCAN puts the magnetic metals Cr, Fe and Co too low in energy beside many of their compounds, so one that has been made can seem unstable, most of all where that element is among its competing phases.", "r²SCAN can give a metal moments that are too large, or that the real one lacks, and can choose the wrong order."], "structure": {"cell": {"a": 7.41, "c": 3.99}, "sites": [["Fe", "8h", 0.3345, 0.3345, 0], ["Fe", "8i", 0.332, 0, 0], ["As", "2a", 0, 0, 0]], "relaxed_in": "r²SCAN", "starting_structure": "a calculated one from the Alexandria database"}, "values": {"anisotropy_constant_MJ_per_m3": -1.01, "anisotropy_energy_meV_per_magnetic_atom": -0.086, "easy_plane_at_right_angles_to": "c", "direction_is_clear_of_the_k_point_error": true, "field_that_turns_it_out_of_the_plane_T": 1.1, "spin_magnetisation_T": 2.28, "orbital_moments_μB": {"spins along c": {"Fe1": 0.052, "Fe2": 0.052, "As": 0.002}, "spins along a": {"Fe1": 0.058, "Fe2": 0.061, "As": 0.004}}}, "ground_state": {"method": "r²SCAN", "program": "dft", "energy_above_hull_meV_per_atom": 84, "magnetic_order": "ferromagnetic"}, "notes_on_the_results": {"notes": ["Spin–orbit coupling is added to the collinear state by second variation. In r²SCAN the spin moments within atomic spheres are Fe1 2.76, Fe2 2.82 μB.", "The spins lie in the plane at right angles to c. Along c they cost 0.086 meV per magnetic atom more, so K = −1.01 MJ/m³, to within about 0.02 from the k-points and how they are summed.", "In meV per magnetic atom, the energy along a less that along c is made of −0.084 from spin–orbit coupling in second variation with smearing, +0.001 from removing the smearing and −0.004 from the dipolar fields between the atoms (without a sample's shape). Half the change in each element's spin–orbit energy is Fe −0.077, As −0.006. That splits what two elements cause together equally between them, and would add up to the first part if second order were exact.", "Orbital moments are means over a site's atoms, projected on orthogonalised (Löwdin) atomic orbitals, in second variation, and positive where parallel to the atom's spin.", "As a magnet it has no easy axis, and so no magnetic hardness.", "The dipolar part is summed over the spin density of the run without spin–orbit coupling. It leaves out each atom's field on itself, taking an atom to be all the points that lie nearest to it.", "In its projected form, r²SCAN sees the spin density only along the direction that is being tested, so a tilt of the spins away from that direction has no exchange field. Symmetry lets the spins cant when they lie along some of these directions. The projected form leaves out the energy of that canting, which can exceed the whole anisotropy, and reverse its sign.", "The finest k-mesh has 2,880 points. The directions' energies are summed on it by tetrahedra, which have no smearing but converge more slowly with the k-mesh. The density, the spin and orbital moments and the elements' shares have a Gaussian smearing of 0.1 eV. The PAW data and the cutoff, of 561 eV, are the defaults of the DFT code."]}, "run_times": {"this_property": ["r²SCAN single point (9 atoms, 360 k-points, spin-polarised): 18 s on 4 vCPUs (Intel Xeon).", "NumPy and SciPy, dipolar sum over the spin density: 4 s on 4 vCPUs (Intel Xeon).", "r²SCAN single point with force-theorem magnetic anisotropy, continued from the converged state (9 atoms, 360 k-points, 2,880-point k-mesh for the non-self-consistent bands, spin-polarised): 2.7 min on 4 vCPUs (Intel Xeon).", "Together these used 12 vCPU-minutes."]}}